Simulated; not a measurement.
{"formula": "HgAu2F8", "space_group": "P4/mcc", "property": "spin–orbit splittings at the band edges", "method": {"name": "r²SCAN with spin–orbit coupling", "program": "dft", "known_error": "In our tests on 11 semiconductors with no atom heavier than tellurium, r²SCAN's split-off energies were typically 5% under the measured ones (in Carrier and Wei, arXiv:cond-mat/0403409), while its gaps are usually too narrow, and its spin splittings have had only one test against measurement (Sakano et al., arXiv:1205.3005)."}, "notes": ["The bands, and so the gap, were made self-consistent with spin–orbit coupling, with no atom moved.", "The crystal has an inversion, which with time reversal keeps every level twofold, so no band's spins are split.", "The remaining notes are on the crystal's structure and ground state.", "In our tests on compounds of Rh, Ir, Pd, Pt or Au with oxygen or a halogen, the gap in r²SCAN was typically 30 to 50% narrower than HSE06's, which may itself be too wide.", "With spin–orbit coupling a gap in r²SCAN is usually too narrow, so it needn't be nearer the real one than the gap without."], "caution": "The crystal's structure or ground state is in some doubt; see the notes after the results.", "values": {"r²SCAN_gap_without_the_coupling_eV": 2.11, "r²SCAN_gap_with_the_coupling_eV": 1.97, "valence_top_at": "M", "conduction_bottom_at": "M", "valence_spin_splitting_meV": 0, "valence_spin_splitting_coefficient_α_eV_Å": 0, "conduction_spin_splitting_meV": 0, "conduction_spin_splitting_coefficient_α_eV_Å": 0}, "structure": {"cell": {"a": 5.786, "c": 10.452}, "sites": [["Hg", "2a", 0, 0, 0.25], ["Au", "4e", 0, 0.5, 0], ["F", "16n", 0.152, 0.3131, 0.1286]], "relaxed_in": "r²SCAN", "starting_structure": "a measured one from the Crystallography Open Database"}, "ground_state": {"method": "r²SCAN", "program": "dft", "energy_above_hull_meV_per_atom": 0, "magnetic_order": "none"}, "notes_on_the_results": {"notes": ["Without the coupling, neither edge is a threefold level that lies clear of the other bands, so no split-off energy is given.", "The remaining notes are on the crystal's structure and ground state.", "Learned potentials relaxed some other structures of this formula and put them higher, and DFT didn't calculate them, so one may still be lower."]}, "run_times": {"this_property": ["r²SCAN+SOC single point with band energies (22 atoms, 36 k-points, with a search for the band edges over many further k-points): 19 s on 16 vCPUs (AMD EPYC)."]}}